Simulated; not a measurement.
{"material": "amorphous B₅₅C₄₅ at 2.778 g/cm³", "family": "covalent amorphous films", "design": {"base": "B", "second": "C", "second_percent": 45, "third": null, "third_percent": 0, "fourth": null, "fourth_percent": 0, "packing": 97}, "nominal_atomic_percent": {"B": 55.0, "C": 45.0}, "method": "One cell of this glass, which learned potentials quenched from the melt and DFT then relaxed. One cell's values scatter about the glass's. Springs hindered gas molecules from forming while it was hot, and where there is Si they also hinder any O from bonding to C or H. The density is an input. So fast a quench leaves far more dangling bonds than a real film has, and the composition may really crystallise or unmix. VASP then calculated the cells in r²SCAN+rVV10 at one k-point, without spin. A cell counts as relaxed if no force is over 0.15 eV/Å. A learned potential proposes how the ions follow a strain or a field, and directions in which it slides are pinned. That can leave one cell's modulus a fifth too high. The moduli are Voigt's averages, an upper bound. Neighbours are counted within 0.4 Å of the sum of their covalent radii but not across four-membered rings, and their means are over the atoms other than hydrogen. The mean bond length averages each kind of bond's median, and leaves out bonds to hydrogen. The formation energy is from the elements' crystals and molecules, whose runs had their own cutoff and k-meshes, with no correction. The electrons' responses are plain r²SCAN's. The spectrum is of independent electrons on a finer mesh, with the empty bands raised by HSE06's shift. The index is at 633 nm, from ε∞ in a finite field, with that spectrum's dispersion. A defect's absorption can pull a cell's index below √ε∞.", "check_against_measurements": {"summary": "Against measurements on deposited films, at their measured densities, this method's mean error, and its root-mean-square error in a change, were: Young's modulus 15% high and 31% (9 cases, and 4 with no value); index 31% high and 76% (10 cases, and 7 with no value); dielectric constant κ 4% low and 23% (13 cases, and 1 with no value). Over amorphous materials of all sorts, they were 1% high and 2% for 50 bond lengths, and 1% high and 13% for 53 coordination numbers. The index did no better than predicting no change. No formation energy or thermal conductivity was compared.", "properties": {"Young's modulus": {"bar": "missed, with an error in a change of 31%, against a bar of 22% and 143% for predicting no change", "least_change_taken_as_resolved": "37%"}, "dielectric constant κ": {"bar": "missed, with an error in a change of 23%, against a bar of 15% and 40% for predicting no change", "least_change_taken_as_resolved": "27%"}, "mean bond length": {"bar": "missed, with an error in a change of 2.7% among films, against a bar of 2% and 22% for predicting no change", "least_change_taken_as_resolved": "4%"}, "mean coordination number": {"bar": "missed, with an error in a change of 13% (15% among films), against a bar of 10% and 69% for predicting no change", "least_change_taken_as_resolved": "17%"}}, "failed": {"refractive index": "an error in a change of 76%, against a bar of 3.5% and 18% for predicting no change"}}, "atoms_in_the_cell": {"B": 56, "C": 46}, "density_g_per_cm3": 2.778, "youngs_modulus_gpa": 471.555, "mean_coordination": 4.627, "mean_bond_length_angstrom": 1.652, "formation_energy_ev_per_atom": 0.339, "pressure_gpa": 10.72, "static_dielectric_constant": 13.805, "refractive_index": 3.468, "bulk_modulus_gpa": 286.691, "shear_modulus_gpa": 192.336, "electronic_dielectric_constant": 10.275, "hse06_gap_between_levels_at_gamma_ev": 1.224, "failures": [], "structure_from_the_learned_potential": {"cubic_cell_side_angstrom": 8.846, "positions_angstrom": {"B": [[6.98, 5.3, 6.506], [5.62, 7.927, 6.785], [3.381, 5.379, 2.021], [6.142, 7.731, 5.124], [4.376, 7.117, 3.384], [2.988, 3.981, 4.618], [2.246, 0.401, 8.193], [7.709, 3.133, 7.718], [7.32, 7.272, 1.739], [4.388, 4.976, 8.217], [2.427, 3.926, 2.613], [2.447, 7.45, 7.428], [1.925, 6.902, 2.397], [6.154, 6.495, 7.662], [0.811, 5.276, 5.747], [3.826, 7.147, 0.195], [0.823, 2.29, 4.26], [8.674, 7.978, 8.258], [0.344, 4.537, 2.74], [2.245, 2.569, 5.346], [2.654, 3.737, 6.559], [7.704, 1.502, 1.561], [2.412, 5.261, 7.474], [8.618, 3.04, 1.975], [6.773, 1.313, 5.952], [5.585, 6.35, 5.987], [7.043, 8.187, 7.747], [4.76, 0.908, 4.321], [1.216, 8.059, 5.776], [3.135, 2.244, 7.34], [7.93, 6.45, 7.589], [4.961, 8.61, 2.321], [5.442, 3.301, 5.483], [7.505, 4.039, 4.408], [6.708, 8.563, 2.837], [8.767, 0.829, 4.154], [5.443, 4.579, 3.344], [7.235, 2.509, 3.052], [2.833, 5.0, 0.339], [6.999, 6.231, 4.999], [8.714, 8.045, 3.169], [2.548, 2.6, 3.654], [7.9, 7.632, 5.461], [2.801, 0.941, 1.011], [6.951, 3.589, 1.392], [7.418, 5.687, 2.407], [1.2, 0.901, 6.599], [5.537, 6.516, 1.357], [4.528, 1.401, 6.73], [1.773, 6.27, 8.651], [0.984, 2.504, 0.012], [0.21, 1.928, 5.818], [8.79, 4.921, 0.158], [3.063, 6.44, 4.884], [1.704, 1.077, 3.251], [4.37, 3.442, 7.163]], "C": [[0.766, 8.032, 1.926], [5.073, 3.56, 8.599], [4.357, 3.157, 0.888], [5.889, 3.216, 2.527], [0.2, 6.412, 8.761], [2.753, 1.274, 6.08], [2.726, 6.465, 1.035], [3.158, 3.848, 1.299], [5.099, 6.243, 8.75], [2.394, 1.908, 8.659], [6.976, 5.302, 3.784], [0.176, 8.21, 4.635], [6.519, 3.019, 8.792], [3.754, 4.947, 6.732], [5.106, 2.13, 1.62], [7.567, 0.963, 3.092], [2.722, 0.056, 3.946], [8.176, 4.592, 1.498], [8.308, 6.156, 6.053], [6.977, 3.755, 5.868], [8.65, 7.542, 0.887], [1.189, 4.316, 6.934], [6.334, 1.612, 0.653], [1.353, 0.654, 1.763], [4.747, 5.849, 2.572], [0.347, 1.703, 1.16], [4.561, 4.337, 4.685], [8.66, 3.293, 3.599], [0.341, 3.771, 8.059], [1.043, 8.461, 7.435], [6.059, 0.208, 8.823], [1.938, 5.266, 4.569], [4.092, 1.034, 2.04], [6.948, 8.644, 6.194], [3.524, 1.333, 3.394], [6.017, 8.152, 1.308], [5.407, 8.315, 3.851], [4.816, 0.153, 7.74], [3.553, 8.447, 8.344], [7.702, 2.477, 6.335], [5.384, 1.743, 5.436], [4.343, 5.56, 5.512], [2.75, 0.013, 5.397], [2.716, 7.54, 5.914], [1.625, 5.34, 3.075], [2.934, 7.558, 3.424]]}}, "structure_relaxed_by_dft": {"cubic_cell_side_angstrom": 8.846, "positions_angstrom": {"B": [[6.989, 5.29, 6.48], [5.579, 7.901, 6.792], [3.334, 5.396, 2.038], [6.132, 7.725, 5.108], [4.35, 7.125, 3.408], [2.982, 3.975, 4.644], [2.176, 0.222, 8.342], [7.74, 3.07, 7.719], [7.242, 7.24, 1.731], [4.79, 4.973, 8.063], [2.406, 3.899, 2.501], [2.505, 7.504, 7.449], [1.883, 6.935, 2.383], [6.158, 6.451, 7.652], [0.798, 5.275, 5.722], [3.846, 7.091, 0.208], [0.853, 2.293, 4.258], [8.645, 7.95, 8.279], [0.357, 4.529, 2.715], [2.26, 2.574, 5.284], [2.652, 3.731, 6.548], [7.706, 1.487, 1.546], [2.341, 5.254, 7.458], [8.63, 3.012, 1.992], [6.782, 1.283, 5.998], [5.575, 6.352, 5.995], [7.029, 8.154, 7.795], [4.772, 0.939, 4.317], [1.169, 8.079, 5.856], [3.109, 2.216, 7.294], [7.926, 6.457, 7.577], [4.93, 8.603, 2.307], [5.503, 3.308, 5.389], [7.559, 4.055, 4.414], [6.69, 8.526, 2.855], [8.819, 0.875, 4.17], [5.426, 4.581, 3.376], [7.254, 2.475, 3.047], [2.71, 5.055, 0.34], [6.977, 6.236, 4.967], [8.551, 8.27, 3.171], [2.56, 2.632, 3.589], [7.861, 7.639, 5.423], [2.808, 0.835, 0.954], [6.961, 3.528, 1.395], [7.326, 5.625, 2.371], [1.382, 1.165, 7.009], [5.604, 6.454, 1.422], [4.521, 1.428, 6.746], [1.757, 6.332, 8.596], [0.924, 2.525, 8.821], [0.375, 2.05, 5.926], [8.715, 4.929, 0.146], [3.039, 6.456, 4.889], [1.768, 1.089, 3.222], [4.286, 3.385, 7.197]], "C": [[0.705, 8.016, 1.988], [5.18, 3.534, 8.554], [4.391, 3.167, 0.809], [5.897, 3.185, 2.54], [0.202, 6.416, 8.78], [2.768, 1.291, 6.024], [2.669, 6.485, 1.027], [3.209, 3.908, 1.194], [5.117, 6.2, 8.832], [2.262, 1.834, 8.479], [6.948, 5.272, 3.777], [0.175, 8.34, 4.734], [6.572, 2.947, 8.783], [3.77, 4.941, 6.81], [5.107, 2.121, 1.584], [7.613, 0.902, 3.076], [2.713, 0.066, 3.923], [8.165, 4.572, 1.499], [8.317, 6.178, 6.041], [6.987, 3.751, 5.868], [8.603, 7.495, 0.938], [1.162, 4.328, 6.906], [6.344, 1.572, 0.649], [1.346, 0.641, 1.744], [4.7, 5.836, 2.607], [0.346, 1.713, 1.153], [4.53, 4.328, 4.714], [8.663, 3.28, 3.601], [0.31, 3.8, 8.059], [1.015, 8.484, 7.426], [6.065, 0.189, 8.837], [1.951, 5.27, 4.577], [4.073, 1.041, 1.99], [6.939, 8.626, 6.234], [3.554, 1.356, 3.365], [5.978, 8.157, 1.304], [5.387, 8.348, 3.854], [4.82, 0.161, 7.761], [3.588, 8.429, 8.422], [7.751, 2.43, 6.333], [5.422, 1.752, 5.436], [4.311, 5.598, 5.53], [2.836, 0.041, 5.357], [2.742, 7.599, 5.928], [1.65, 5.336, 3.056], [2.916, 7.563, 3.402]]}}, "run_times": ["melt and quenches on learned NEPs in LAMMPS, and an anneal on PET-MAD-S 1.6, 6 runs (98 to 102 atoms): 4,090 to 6,763 s each on 4 vCPUs (AMD EPYC, Intel Xeon).", "r²SCAN+rVV10 relaxation in VASP, 6 runs (98 to 102 atoms): 329 to 1,590 s each on 16 vCPUs (AMD EPYC, Intel Xeon).", "r²SCAN response to a field in VASP, with no result: 36 s on 16 vCPUs (AMD EPYC).", "r²SCAN+rVV10 elastic constants in VASP, 5 runs (98 to 102 atoms): 504 to 1,342 s each on 16 vCPUs (AMD EPYC, Intel Xeon).", "HSE06 levels in VASP, 4 runs (98 to 102 atoms): 45 to 58 s each on 16 vCPUs (AMD EPYC, Intel Xeon).", "r²SCAN optical spectrum in VASP, 4 runs (98 to 102 atoms): 152 to 211 s each on 16 vCPUs (AMD EPYC, Intel Xeon).", "r²SCAN response to a field in VASP, 3 runs (98 to 102 atoms): 507 to 739 s each on 16 vCPUs (AMD EPYC, Intel Xeon).", "r²SCAN+rVV10 force constants in VASP, 3 runs (98 to 102 atoms): 452 to 583 s each on 16 vCPUs (AMD EPYC, Intel Xeon).", "r²SCAN+rVV10 elastic constants in VASP, with no result: 362 s on 16 vCPUs (AMD EPYC)."]}